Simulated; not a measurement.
{"formula": "Hf2FeCoRh2Al2", "space_group": "P-4m2", "property": "magnetic ground state among collinear orders", "method": {"name": "r²SCAN", "program": "dft", "known_error": "On metals of V to Ni other than oxides and halides in our tests, it told rightly whether a magnet has a net moment or is an antiferromagnet in 82 of 96, made strong magnets' net moments 14% too large on average, and gave moments to 13 of 22 that have no magnetic order. Its competing phases and elements may have used any of our builds. Put on one zero, their energies agreed within 0.13 meV per atom in nine of ten, but about one magnetic run in fifty ended in another state."}, "notes": ["The moments are spins alone, and a site's is that within a sphere whose radius is about 0.4 of its atom's shortest bond.", "A label such as Rh1 counts that element's sites, in the structure's order.", "The values with spin–orbit coupling rest on a further run, with no atom moved and the spins started along c. All the others leave it out.", "r²SCAN puts the magnetic metals Cr, Fe and Co too low in energy beside many of their compounds, so one that has been made can seem unstable, most of all where that element is among its competing phases.", "Plain r²SCAN's moments in the antiferromagnetic metals that we tested were about right where the measured ones are large, but 1 to 2 μB too high where those are about 2 μB or less. Plain r²SCAN also gives moments, small or large, to many metals that have no magnetic order."], "caution": "Some of these results are doubtful; see the notes after them.", "structure": {"cell": {"a": 4.343, "c": 6.15}, "sites": [["Hf", "2g", 0, 0.5, 0.2492], ["Fe", "1a", 0, 0, 0], ["Co", "1c", 0.5, 0.5, 0.5], ["Rh", "1b", 0.5, 0.5, 0], ["Rh", "1d", 0, 0, 0.5], ["Al", "2g", 0, 0.5, 0.7501]], "relaxed_in": "r²SCAN", "starting_structure": "a calculated one from the Open Quantum Materials Database"}, "values": {"magnetic_order": "antiferromagnetic", "kind_of_order_is_decided_in_this_method": true, "net_moment_μB_per_formula_unit": 0.0, "site_moments_μB": {"Co": [1.34, -1.34], "Rh1": [0.13, -0.13]}, "with_spin_orbit": {"sizes_of_spin_moments_μB": {"Co": 1.34}}, "without_it_on_the_same_k_points": {"sizes_of_spin_moments_μB": {"Co": 1.35}}, "list_of_orders": [{"order": "the ground state's order (spins opposed in all of the Co–Co pairs at 4.35 Å and none at 6.15 Å)", "energy_meV_per_magnetic_atom": -5.9}, {"order": "parallel spins on Co with Fe opposed (0.4 μB on Fe)", "energy_meV_per_magnetic_atom": 0}, {"order": "spins opposed in all of the Co–Co pairs at 4.35 Å and 1/3 at 6.15 Å", "energy_meV_per_magnetic_atom": 64}]}, "ground_state": {"method": "r²SCAN", "program": "dft", "energy_above_hull_meV_per_atom": 31}, "notes_on_the_results": {"notes": ["By their coarse meshes of k-points, the list's energies can be several meV off.", "Spins are opposed in all of the Co–Co pairs at 4.34 Å and in none at 6.14 Å. The spins form alternating (110) layers, 3.1 Å apart.", "This is the lowest state found from 16 collinear starts. The list's distances and energies, per Co, are from rougher runs with fewer k-points, on the structure relaxed from parallel spins. With the two compared states relaxed and with the full k-points, this state lies 7.4 meV per Co below the state whose large Co spins are parallel. The list leaves out further states, from +76 up."]}}